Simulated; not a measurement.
{"formula": "Mg5Pd3", "space_group": "P-62m", "property": "orbital make-up of the electronic states", "method": {"name": "r²SCAN, with Löwdin's projections of the states", "program": "our DFT code", "known_error": "In our tests on 61 crystals, our DFT code and VASP agreed within 0.05 eV on a centre and 1 point on a share nine times in ten, but another choice of orbitals often changes a share by 10 to 60% of itself, and typically moves a centre by 0.1 eV, or by 0.3 for an early metal's d and 0.7 for a metal's p."}, "notes": ["Our DFT code projects the states on free atoms' orbitals, made orthogonal by Löwdin's method, and our own script averages over energy, so counts and shares are approximate.", "A shell's centre is the mean energy of the middle 80% of its filled states, over all its element's atoms, and its marks are the means around their 10% and 90% points. Its count includes its share of the bonds, so a formally empty shell has one too.", "Energies are from the Fermi level, and states are counted down to −12 eV. A shell may have gaps between its marks, so its centre is a mean and needn't be a level. Weight in a distant band can pull a mark far out, and the centre too.", "Densities of states are of both spins, and are converged to about 5%, except beside narrow peaks and in dips. Those at the Fermi level are averaged over about 0.1 eV, so beside a steep edge they take in its tail."], "caution": "Some of these results are doubtful; see the notes after them.", "values": {"filled_shells": {"Pd 4d": {"electrons_per_atom": 9.6, "centre_eV": -3.24, "lower_mark_eV": -4.3, "upper_mark_eV": -2.2}}, "states_at_the_fermi_level_per_eV_per_atom": 0.34, "mean_states_per_eV_per_atom_in_ranges_from_the_fermi_level": {"−1.5 to 0 eV": 0.31, "−0.3 to 0 eV": 0.34, "0 to 0.3 eV": 0.34, "0 to 1.5 eV": 0.28}, "shares_at_the_fermi_level_percent": {"Pd 4d": 14, "the rest": 86}, "states_at_the_fermi_level_per_eV_per_atom_of_its_element": {"Pd 4d": 0.13}}, "structure": {"cell": {"a": 7.364, "c": 2.923}, "sites": [["Mg", "2c", "1/3", "2/3", 0], ["Mg", "3f", 0.2412, 0, 0], ["Pd", "3g", 0.6228, 0, 0.5]], "relaxed_in": "r²SCAN", "starting_structure": "a calculated one from the Alexandria database"}, "ground_state": {"method": "r²SCAN", "program": "our DFT code", "energy_above_hull_meV_per_atom": 40, "magnetic_order": "none"}, "notes_on_the_results": {"notes": ["Within 1.5 eV of the Fermi level the density of states, per eV and atom and averaged over about 0.1 eV, is highest (0.36) at +0.30 eV. Within 1.5 eV of the Fermi level it is lowest (0.23) at +1.45 eV.", "The rest of the states lies in shells that aren't named, such as most elements' outer s, or in no orbital, as between the atoms. At the Fermi level it is so large that the named shells are a poor description. Most metals' empty p shells aren't projected on, so their neighbours' counts and shares take in part of that weight."]}, "run_times": {"this_property": ["Our DFT code, r²SCAN single point with density of states (8 atoms, 432 k-points, 2,662-point k-mesh for the density of states): 92 s on 4 vCPUs (Intel Xeon)."]}}